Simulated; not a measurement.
{"property": "adsorption energy", "adsorbate": "Te(iPr)2", "adsorbate_name": "diisopropyltellurium", "adsorbate_formula": "C6H14Te", "surface": "bare Cu(111)", "series": ["Adsorption of compounds of Te on bare Cu(111), changing the ligands"], "definition": "The energy of the slab with one adsorbate, less those of the relaxed clean slab and the free adsorbate, so that a negative one means binding. It has no zero-point, thermal or spin–orbit term.", "method": "Plane-wave PAW DFT, with a dipole correction and Gaussian smearing of 0.2 eV, extrapolated to none. r²SCAN+rVV10 relaxed the slabs at a cutoff of 570 eV with a shifted 2×2 mesh, and their energies are single points with a shifted 3×3 mesh. rev-vdW-DF2 and vdW-DF2 each relaxed the lowest structure and its references again, with no search of its own (so a looser form may be lower in it) and with the slab scaled to its own lattice, at 510 eV (570 for vdW-DF2). The free adsorbate is in a box, at Γ with 0.01 eV of smearing, relaxed from a conformer that the learned potential OrbMol chose. The DFT code's cutoffs are the middle of a smooth edge, and its single points have its search for lower electronic states. The slab's runs have no spin.", "slab": "The slab was cut from the bulk crystal, with 4 atomic layers. The lowest 2 are held at the bulk's places. Its pattern was then repeated in a wider cell. Its cell has 108 Cu, and one adsorbate on one side, which is 0.67 per nm².", "search": "The learned potential PET-MAD with D3 and another learned potential proposed poses from 240 starts and 48 further moves. DFT took a few steps in 8 trials, and went on to relax 4. The search was for the whole molecule, and didn't look for its reactions, whose products may lie much lower. Starts were put in contact, so a barrier may lie between the gas and a structure here.", "known_errors": "Against 16 measured energies of NH₃ and small organic molecules on Cu, Ag, Au and Pt, r²SCAN+rVV10 failed our check. It missed them by 0.22 eV on average (31% of their mean), always binding too strongly, and changes between like cases by 0.22 eV (42%). The other methods' errors in the energies were 11% in rev-vdW-DF2, 34% in vdW-DF2 and 55% in RPBE (4 cases). None of those adsorbates had Te. Against the RPA on its own structures, on Cu, Ru, Mo and TiN, r²SCAN+rVV10 bound molecules more strongly by 0.42 eV on average (44%, in 38 cases), and atoms and radicals by 0.45 eV (12%, in 17). rev-vdW-DF2 did so by 21% and 13%. In 70 random cases, two searches that were at least as thorough as this one differed by over 0.05 eV in five (by up to 1.2 eV, or about 50%), and in a sixth only one of them found a minimum with the molecule whole. So a lower structure is missed in a few per cent or more. In 25 cases, 1.3 to 2 times the area moved the energy by 0.02 eV on average (1%), and 0.19 at most. On ten metallic faces two more held layers moved CO's and O's energies by 0.06 eV on average (2%), and by 0.13 at most.", "adsorption_energy_eV": {"r²SCAN+rVV10": -1.76, "rev-vdW-DF2": -1.45, "vdW-DF2": -0.92}, "agreement": "The 3 functionals agree on the sign. They span 0.84 eV, or 48% of r²SCAN+rVV10's value.", "log10_of_the_desorption_rate_per_s": {"about": "Only an estimate, which takes the binding energy for the barrier. Its prefactor of 1e16 per second is assumed, and could be off by two or three powers of ten. Each 0.1 eV of error in the energy is about another, and r²SCAN+rVV10 mostly binds too strongly, so the true rate is probably higher, and may lie outside the range. A reaction may come first.", "150 °C": {"r²SCAN+rVV10": -5, "range_over_the_functionals": [-5, 5]}, "300 °C": {"r²SCAN+rVV10": 1, "range_over_the_functionals": [1, 8]}}, "in_r²SCAN+rVV10": {"geometry": {"about": "A bond here is a distance within 0.4 Å of the sum of two covalent radii, or 0.3 Å with H.", "binding": "Its Te is bonded to 2 Cu of the surface.", "bonds_to_the_surface": {"adsorbate Te (which had bonds to 2 C) to surface Cu": {"ang": [2.55, 2.71], "bond_index_ICOBI": [0.28, 0.14]}}, "height_of_its_lowest_Te_over_the_outermost_Cu_ang": 2.34, "its_most_changed_bonds_free_and_adsorbed_ang": {"Te–C": [[2.181, 2.24], [2.182, 2.24]], "C–C": [[1.52, 1.509], [1.517, 1.509], [1.52, 1.512], [1.517, 1.512]]}, "angles_free_and_adsorbed_deg": {"at its bonded Te": [[97.1], [94.0]]}, "largest_move_in_the_slab_but_for_H_ang": {"Cu": 0.09}, "shortest_distance_to_its_periodic_images_ang": 5.85}, "parts_of_the_energy_eV": {"straining_the_slab": 0.04, "straining_the_adsorbate": 0.12, "between_its_periodic_images_without_the_slab": 0.0, "joining_the_two_in_those_shapes": -1.92}, "rVV10's_term_within_the_whole_eV": -0.68, "bader_charges_e": {"net_on_the_adsorbate's_atoms": 0.19, "at_its_closest_bonds_before_and_after": {"adsorbate Te (which had bonds to 2 C)": [0.32, 0.37], "surface Cu": [-0.03, 0.0]}}, "dipole_of_the_free_adsorbate_debye": 1.7, "work_function_clean_and_covered_eV": [4.94, 3.81], "d_band_centre_of_the_clean_site_from_the_fermi_level_eV": {"Cu": -2.6}, "structure": {"about": "In Å, from the slab's nearest atom, with z along the outward normal.", "cell_ang": [[13.081, 0.0, 0.0], [-6.541, 11.329, 0.0], [0.0, 0.0, 30.0]], "adsorbate": ["Te -1.00 3.10 2.36", "C -2.53 0.71 3.54", "C -1.14 1.30 3.68", "C -0.04 0.30 3.41", "H -2.63 -0.13 4.23", "H -2.69 0.32 2.53", "H -3.32 1.43 3.76", "H -1.01 1.79 4.64", "H 0.96 0.72 3.50", "H -0.13 -0.53 4.12", "H -0.14 -0.13 2.40", "C 1.90 3.74 3.40", "C 0.47 4.15 3.68", "C 0.25 5.64 3.56", "H 2.21 4.07 2.40", "H 2.06 2.67 3.47", "H 2.56 4.24 4.12", "H 0.12 3.77 4.64", "H -0.77 5.94 3.80", "H 0.48 6.00 2.55", "H 0.93 6.17 4.25"], "nearest_atoms_of_the_slab": ["Cu 0.00 0.00 0.00", "Cu 2.19 3.80 0.00", "Cu 0.02 2.52 0.10", "Cu -2.22 3.82 0.05", "Cu -2.20 1.26 0.00", "Cu 0.00 5.08 0.00", "Cu -2.19 -1.25 0.00", "Cu -0.01 7.58 0.01", "Cu -4.37 0.01 0.01", "Cu 2.18 6.32 0.01", "Cu 4.36 5.06 0.01", "Cu -0.01 -2.50 0.01", "Cu 2.18 -1.25 0.01", "Cu 4.36 2.54 0.01", "Cu 2.20 1.27 0.01", "Cu -2.19 6.33 0.01", "Cu -4.39 2.53 0.01"]}}, "as_the_other_functionals_relaxed_it": {"rev-vdW-DF2": {"lattice_longer_by_percent": 1.3, "bond_from_its_Te_to_Cu_ang": 2.59}, "vdW-DF2": {"lattice_longer_by_percent": 5.4, "binding": "Its Te is bonded to 1 Cu of the surface.", "bond_from_its_Te_to_Cu_ang": 2.77}}, "orbital_levels_from_the_vacuum_eV": {"about": "An empty level within 1.2 eV of the vacuum is left out.", "r²SCAN+rVV10": {"free_adsorbate": {"highest_filled": -4.78}}}, "runs_below": "They are those on the slab with its adsorbate, and any that ran out of memory. The references' had like inputs, and are left out with their warnings. The first steps were stopped after six on purpose, which the DFT code can call a failure.", "run_times": ["run in the DFT code that needed more memory, 2 runs: 35 to 121 s each on 8 vCPUs (AMD EPYC).", "relaxations with a learned potential, and not DFT (129 atoms): 34 s on one shared H100.", "search for poses with the learned potential PET-MAD-S 1.6.0 and D3 (129 atoms): 2,775 s on 16 vCPUs (AMD EPYC).", "r²SCAN+rVV10 first steps from several poses in the DFT code, 2 runs (129 atoms): 2,426 to 3,491 s each on 8 vCPUs (AMD EPYC).", "r²SCAN+rVV10 relaxation, 4 runs (129 atoms): 277 to 2,622 s each on 8 vCPUs (AMD EPYC).", "r²SCAN+rVV10 single point, 2 runs (129 atoms): 530 to 1,376 s each on 16 vCPUs (AMD EPYC).", "rev-vdW-DF2 relaxation (129 atoms): 671 s on 8 vCPUs (AMD EPYC).", "rev-vdW-DF2 single point (129 atoms): 365 s on 16 vCPUs (Intel Xeon).", "vdW-DF2 relaxation (129 atoms): 498 s on 16 vCPUs (AMD EPYC).", "vdW-DF2 single point (129 atoms): 160 s on 32 vCPUs (Intel Xeon)."]}